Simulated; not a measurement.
{"formula": "ZrP2S7", "space_group": "Fddd", "property": "relaxed structure and formation energy", "method": {"name": "r²SCAN+rVV10", "program": "dft", "known_error": "On compounds with a large volume per atom in our tests, it missed measured formation enthalpies by 0.06 eV per atom and volumes by 1.7% on average. Its competing phases and elements may have used any of our builds. Put on one zero, their energies agreed within 0.13 meV per atom in nine of ten, but about one magnetic run in fifty ended in another state."}, "notes": ["A learned potential took the relaxation's first steps, and DFT finished it. No distortion of lower symmetry was looked for, except any that an order of spins or orbitals brings, so the crystal may be unstable against one.", "The hull is built from a list of measured and predicted phases of these elements, in the same method. Most of those were relaxed by a learned potential and then loosely by DFT, which in a few left the potential's cell as it was.", "In our tests the cohesive energies of 22 transition metals missed by 0.4 eV per atom on average, and a compound carries its elements' errors in proportion.", "A label such as S1 counts that element's sites, in the structure's order.", "Our list of phases has no other structure of this formula, so none was compared.", "The gap in r²SCAN+rVV10 is typically 20 to 30% too narrow, by our tests."], "structure": {"origin_choice": 2, "cell": {"a": 8.622, "b": 14.912, "c": 29.794}, "sites": [["Zr", "16g", 0.125, 0.125, 0.0152], ["P", "32h", 0.1294, 0.317, 0.182], ["S", "16f", 0.125, 0.4011, 0.125], ["S", "32h", 0.0318, 0.2836, 0.4242], ["S", "32h", 0.0751, 0.0039, 0.9474], ["S", "32h", 0.0889, 0.3441, 0.732]], "relaxed_in": "r²SCAN+rVV10", "before_relaxation": {"source": "a calculated one from the Materials Project", "space_group": "Fddd", "origin_choice": 2, "cell": {"a": 8.96, "b": 15.012, "c": 29.965}, "sites": [["Zr", "16g", 0.125, 0.125, 0.014], ["P", "32h", 0.1239, 0.3167, 0.1823], ["S", "16f", 0.125, 0.3983, 0.125], ["S", "32h", 0.0239, 0.2815, 0.4264], ["S", "32h", 0.0713, 0.0033, 0.9473], ["S", "32h", 0.1005, 0.3424, 0.7308]]}}, "values": {"formation_energy_eV_per_atom": -0.744, "energy_above_hull_meV_per_atom": 0, "cohesive_energy_eV_per_atom": 4.2, "band_gap_eV": 1.85, "gap_is_direct": false, "least_direct_gap_eV": 1.87, "density_g_per_cm3": 2.62, "volume_Å3_per_atom": 23.94, "magnetic_order": "none", "dimensions_of_bonding": 3, "is_polar": false, "nearest_neighbours_Å": {"P–S": 2.01, "Zr–S": 2.64}, "neighbours": {"Zr": "8 S at 2.64 to 2.81 Å", "P": "4 S (2 at 2.01, 1 at 2.05 and 1 at 2.11 Å)", "S1": "2 P at 2.11 Å (107° apart)", "S2": "1 P at 2.01 Å and 1 Zr at 2.64 Å (P–S–Zr 88°)", "S3": "1 P at 2.05 Å and 2 Zr at 2.74 and 2.81 Å", "S4": "1 P at 2.01 Å and 1 Zr at 2.70 Å (P–S–Zr 92°)"}, "lowest_mixture_of_other_formulas": [{"formula": "ZrP2S8", "space_group": "P-4n2", "share_of_atoms": 0.55, "formation_energy_eV_per_atom": -0.673, "structure_is_by_analogy": true}, {"formula": "ZrP2S6", "space_group": "P4_2/m", "share_of_atoms": 0.45, "formation_energy_eV_per_atom": -0.795, "structure_is_from": "the Materials Project"}], "energy_above_that_mixture_meV_per_atom": -16}, "notes_on_the_results": {"notes": ["Through its 8 S, Zr shares edges with 2 Zr and 4 P. Through its 4 S, P shares edges with 2 Zr, and a corner with 1 P (P–S–P 107°).", "The formation energy is relative to ω-Zr (lower in r²SCAN+rVV10 than its usual form), black P (measured enthalpies usually start from red P or else from white P, which lies higher) and orthorhombic S₈.", "The relaxed crystal is itself among the listed phases, one from the Materials Project, and the Materials Project or the COD lists a sample in its space group.", "No moments survive from a start with parallel spins.", "The band gap is indirect, from a point near k = (0.33, 0.33, 0.11) to Γ. At their nearest, the two edges' k-points lie 0.28 Å⁻¹ apart. The least direct gap lies at Γ. Here k is in the reciprocal axes of the conventional cell."]}, "run_times": {"relaxation_and_ground_state": ["The learned potential PET-MAD, first guess at the structure, which DFT may not use (40 atoms): 30 s on 4 vCPUs (Intel Xeon).", "r²SCAN+rVV10 single point, 2 runs (40 atoms): 15 s (48 k-points) and 19 s (15 k-points, spin-polarised) on 16 vCPUs (AMD EPYC).", "r²SCAN+rVV10 relaxation (40 atoms, 15 k-points, 7 steps): 20 s on 16 vCPUs (AMD EPYC).", "r²SCAN+rVV10 single point with band energies, 2 runs (40 atoms, 15 k-points): 30 s (bands at 26 k-points) and 36 s (bands at 43 k-points) on 16 vCPUs.", "Together these used 34 vCPU-minutes."]}}